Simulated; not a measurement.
{"series": "On α-AlF₃(01-12) with one added AlF₃ unit, ZnL₂ hands one L to one Al atom, and leaves with one of the surface's halogen atoms", "what_changes": "the ligand L", "about": "These values are gathered from the members' own records, and the series may have further members that aren't given here. A pair of members is compared in the methods that have both. The methods disagree on it if two put it in opposite orders, each by more than any stated margin, and it's otherwise too close to tell if one is within that margin. Signs are counted likewise. A percentage is null where the mean size is within the margin. Agreement between methods doesn't show that they're right.", "quantities": [{"quantity": "the barrier from the lowest earlier minimum on the surface to the saddle, in eV", "methods_and_checks": ["A model of a step in thermal atomic layer etching. Materials and reagents are varied systematically, so this pair needn't be a known or workable etch. A star marks what is bound to the surface. Each gas is the one written molecule, though some would condense or form dimers, as those of Al and Ga do strongly. Plane-wave PAW DFT on slabs in the DFT code, with no zero-point terms. A learned potential proposed the structures, r²SCAN+rVV10 converged them, and any other method is a single point on those. This sort missed our check against the temperatures at which chlorosilanes begin to exchange Cl for F on fluoride powders, which tests only an order. Over 14 cases, the path's highest point over the free reagent in r²SCAN+rVV10 put 16 of 22 like pairs (73%) in the measured order, where the mark was 75% and chance gives 50%. No other reagent or sort of surface was tested. Si(CH₃)₄, which doesn't react, lay above SiCl₄ on 5 of the 5 fluorides that have both values, where the mark was 5 of 6. No single step's measured barrier was found. RPBE has no dispersion term, so can put a state that dispersion binds, as it does a large adsorbed molecule, far too high. The methods' agreement is therefore also counted without it. A search with twice the effort and another seed led DFT to a highest saddle or a product over 0.1 eV lower in 8 of 28 repeated cases (by up to 1.19 eV), and to another sort of outcome in 3. On bare oxides alone, it found a lower one in 4 of 7. "], "members": [{"member": "CH₃", "note": "F* + Zn(CH₃)₂ → CH₃* + ZnF(CH₃). Zn goes to a terminal F of the same Al atom. In r²SCAN+rVV10 this path's own products lie 0.3 eV above the saddle.", "r²SCAN+rVV10": 1.44, "HSE06-D3(BJ)": 1.36, "rev-vdW-DF2": 1.19, "RPBE": 0.55, "ωB97M-V": 1.38}, {"member": "C₂H₅", "note": "F* + Zn(C₂H₅)₂ → C₂H₅* + ZnF(C₂H₅). Zn goes to a terminal F of the same Al atom. In r²SCAN+rVV10 this path's own products lie 0.3 eV above the saddle. Its own record lists a doubt. It counts from the gas bound at another site.", "r²SCAN+rVV10": 1.67, "HSE06-D3(BJ)": 1.5, "rev-vdW-DF2": 1.36, "RPBE": 0.62, "ωB97M-V": 1.6}, {"member": "acac", "note": "F* + Zn(acac)₂ → acac* + ZnF(acac). acac is acetylacetonate. Zn goes to a terminal F of the same Al atom. In r²SCAN+rVV10 this path's own products lie 0.9 eV above the saddle. No path was converged up to one of its minima, so a higher saddle may lie there. In r²SCAN+rVV10 another proposed path, which wasn't followed, has a saddle 1.0 eV lower. Only a part of the step has a saddle."}], "agreement": {"margin": 0.03, "all methods but RPBE": {"on_each_member's_sign": {"agree": 2, "disagree": 0}, "on_each_pair's_order": {"agree": 1, "disagree": 0}}, "all methods": {"on_each_member's_sign": {"agree": 2, "disagree": 0}, "on_each_pair's_order": {"agree": 1, "disagree": 0}}, "HSE06-D3(BJ) against r²SCAN+rVV10": {"on_each_member's_sign": {"agree": 2, "disagree": 0}, "on_each_pair's_order": {"agree": 1, "disagree": 0}, "mean_difference": -0.125, "mean_absolute_difference_as_percent_of_the_mean_size": 8.0, "mean_absolute_difference_in_changes_between_members_as_percent_of_their_mean_size": 39.1}, "rev-vdW-DF2 against r²SCAN+rVV10": {"on_each_member's_sign": {"agree": 2, "disagree": 0}, "on_each_pair's_order": {"agree": 1, "disagree": 0}, "mean_difference": -0.28, "mean_absolute_difference_as_percent_of_the_mean_size": 18.0, "mean_absolute_difference_in_changes_between_members_as_percent_of_their_mean_size": 26.1}, "ωB97M-V against r²SCAN+rVV10": {"on_each_member's_sign": {"agree": 2, "disagree": 0}, "on_each_pair's_order": {"agree": 1, "disagree": 0}, "mean_difference": -0.065, "mean_absolute_difference_as_percent_of_the_mean_size": 4.2, "mean_absolute_difference_in_changes_between_members_as_percent_of_their_mean_size": 4.3}, "RPBE against r²SCAN+rVV10": {"on_each_member's_sign": {"agree": 2, "disagree": 0}, "on_each_pair's_order": {"agree": 1, "disagree": 0}, "mean_difference": -0.97, "mean_absolute_difference_as_percent_of_the_mean_size": 62.4, "mean_absolute_difference_in_changes_between_members_as_percent_of_their_mean_size": 69.6}}}, {"quantity": "the largest rise on the whole way from the reactants to the products, any desorption included, in eV", "methods_and_checks": ["A model of a step in thermal atomic layer etching. Materials and reagents are varied systematically, so this pair needn't be a known or workable etch. A star marks what is bound to the surface. Each gas is the one written molecule, though some would condense or form dimers, as those of Al and Ga do strongly. Plane-wave PAW DFT on slabs in the DFT code, with no zero-point terms. A learned potential proposed the structures, r²SCAN+rVV10 converged them, and any other method is a single point on those. This sort missed our check against the temperatures at which chlorosilanes begin to exchange Cl for F on fluoride powders, which tests only an order. Over 14 cases, the path's highest point over the free reagent in r²SCAN+rVV10 put 16 of 22 like pairs (73%) in the measured order, where the mark was 75% and chance gives 50%. No other reagent or sort of surface was tested. Si(CH₃)₄, which doesn't react, lay above SiCl₄ on 5 of the 5 fluorides that have both values, where the mark was 5 of 6. No single step's measured barrier was found. RPBE has no dispersion term, so can put a state that dispersion binds, as it does a large adsorbed molecule, far too high. The methods' agreement is therefore also counted without it. A search with twice the effort and another seed led DFT to a highest saddle or a product over 0.1 eV lower in 8 of 28 repeated cases (by up to 1.19 eV), and to another sort of outcome in 3. On bare oxides alone, it found a lower one in 4 of 7. "], "members": [{"member": "CH₃", "note": "F* + Zn(CH₃)₂ → CH₃* + ZnF(CH₃). Zn goes to a terminal F of the same Al atom. In r²SCAN+rVV10 this path's own products lie 0.3 eV above the saddle. In r²SCAN+rVV10 it is the leaving molecule's desorption (with any later settling of the surface), after the exchange, from the most strongly bound state that a separate search found, into which no path was calculated. Along the path alone it's 1.76 eV.", "r²SCAN+rVV10": 2.49, "HSE06-D3(BJ)": 2.33, "rev-vdW-DF2": 2.06, "RPBE": 1.3, "ωB97M-V": 2.42}, {"member": "C₂H₅", "note": "F* + Zn(C₂H₅)₂ → C₂H₅* + ZnF(C₂H₅). Zn goes to a terminal F of the same Al atom. In r²SCAN+rVV10 this path's own products lie 0.3 eV above the saddle. In r²SCAN+rVV10 it is the leaving molecule's desorption (with any later settling of the surface), after the exchange, from the most strongly bound state that a separate search found, into which no path was calculated. Along the path alone it's 2.25 eV. Its own record lists a doubt.", "r²SCAN+rVV10": 2.59, "HSE06-D3(BJ)": 2.44, "rev-vdW-DF2": 2.16, "RPBE": 1.23, "ωB97M-V": 2.54}, {"member": "acac", "note": "F* + Zn(acac)₂ → acac* + ZnF(acac). acac is acetylacetonate. Zn goes to a terminal F of the same Al atom. In r²SCAN+rVV10 this path's own products lie 0.9 eV above the saddle. No path was converged up to one of its minima, so a higher saddle may lie there. In r²SCAN+rVV10 another proposed path, which wasn't followed, has a saddle 1.0 eV lower. Its path ends far above the lowest product."}], "agreement": {"margin": 0.03, "all methods but RPBE": {"on_each_member's_sign": {"agree": 2, "disagree": 0}, "on_each_pair's_order": {"agree": 1, "disagree": 0}}, "all methods": {"on_each_member's_sign": {"agree": 2, "disagree": 0}, "on_each_pair's_order": {"agree": 0, "disagree": 1}}, "HSE06-D3(BJ) against r²SCAN+rVV10": {"on_each_member's_sign": {"agree": 2, "disagree": 0}, "on_each_pair's_order": {"agree": 1, "disagree": 0}, "mean_difference": -0.155, "mean_absolute_difference_as_percent_of_the_mean_size": 6.1, "mean_absolute_difference_in_changes_between_members_as_percent_of_their_mean_size": 10.0}, "rev-vdW-DF2 against r²SCAN+rVV10": {"on_each_member's_sign": {"agree": 2, "disagree": 0}, "on_each_pair's_order": {"agree": 1, "disagree": 0}, "mean_difference": -0.43, "mean_absolute_difference_as_percent_of_the_mean_size": 16.9, "mean_absolute_difference_in_changes_between_members_as_percent_of_their_mean_size": 0.0}, "ωB97M-V against r²SCAN+rVV10": {"on_each_member's_sign": {"agree": 2, "disagree": 0}, "on_each_pair's_order": {"agree": 1, "disagree": 0}, "mean_difference": -0.06, "mean_absolute_difference_as_percent_of_the_mean_size": 2.4, "mean_absolute_difference_in_changes_between_members_as_percent_of_their_mean_size": 20.0}, "RPBE against r²SCAN+rVV10": {"on_each_member's_sign": {"agree": 2, "disagree": 0}, "on_each_pair's_order": {"agree": 0, "disagree": 1}, "mean_difference": -1.27, "mean_absolute_difference_as_percent_of_the_mean_size": 50.2, "mean_absolute_difference_in_changes_between_members_as_percent_of_their_mean_size": 170.0}}}, {"quantity": "the saddle's energy from the gas, in eV", "methods_and_checks": ["A model of a step in thermal atomic layer etching. Materials and reagents are varied systematically, so this pair needn't be a known or workable etch. A star marks what is bound to the surface. Each gas is the one written molecule, though some would condense or form dimers, as those of Al and Ga do strongly. Plane-wave PAW DFT on slabs in the DFT code, with no zero-point terms. A learned potential proposed the structures, r²SCAN+rVV10 converged them, and any other method is a single point on those. This sort missed our check against the temperatures at which chlorosilanes begin to exchange Cl for F on fluoride powders, which tests only an order. Over 14 cases, the path's highest point over the free reagent in r²SCAN+rVV10 put 16 of 22 like pairs (73%) in the measured order, where the mark was 75% and chance gives 50%. No other reagent or sort of surface was tested. Si(CH₃)₄, which doesn't react, lay above SiCl₄ on 5 of the 5 fluorides that have both values, where the mark was 5 of 6. No single step's measured barrier was found. RPBE has no dispersion term, so can put a state that dispersion binds, as it does a large adsorbed molecule, far too high. The methods' agreement is therefore also counted without it. A search with twice the effort and another seed led DFT to a highest saddle or a product over 0.1 eV lower in 8 of 28 repeated cases (by up to 1.19 eV), and to another sort of outcome in 3. On bare oxides alone, it found a lower one in 4 of 7. "], "members": [{"member": "CH₃", "note": "F* + Zn(CH₃)₂ → CH₃* + ZnF(CH₃). Zn goes to a terminal F of the same Al atom. In r²SCAN+rVV10 this path's own products lie 0.3 eV above the saddle.", "r²SCAN+rVV10": 0.37, "HSE06-D3(BJ)": 0.44, "rev-vdW-DF2": 0.52, "RPBE": 0.91, "ωB97M-V": 0.42}, {"member": "C₂H₅", "note": "F* + Zn(C₂H₅)₂ → C₂H₅* + ZnF(C₂H₅). Zn goes to a terminal F of the same Al atom. In r²SCAN+rVV10 this path's own products lie 0.3 eV above the saddle. Its own record lists a doubt. ", "r²SCAN+rVV10": 0.3, "HSE06-D3(BJ)": 0.33, "rev-vdW-DF2": 0.44, "RPBE": 1.08, "ωB97M-V": 0.33}, {"member": "acac", "note": "F* + Zn(acac)₂ → acac* + ZnF(acac). acac is acetylacetonate. Zn goes to a terminal F of the same Al atom. In r²SCAN+rVV10 this path's own products lie 0.9 eV above the saddle. No path was converged up to one of its minima, so a higher saddle may lie there. In r²SCAN+rVV10 another proposed path, which wasn't followed, has a saddle 1.0 eV lower. Only a part of the step has a saddle."}], "agreement": {"margin": 0.03, "all methods but RPBE": {"on_each_member's_sign": {"agree": 2, "disagree": 0}, "on_each_pair's_order": {"agree": 1, "disagree": 0}}, "all methods": {"on_each_member's_sign": {"agree": 2, "disagree": 0}, "on_each_pair's_order": {"agree": 0, "disagree": 1}}, "HSE06-D3(BJ) against r²SCAN+rVV10": {"on_each_member's_sign": {"agree": 2, "disagree": 0}, "on_each_pair's_order": {"agree": 1, "disagree": 0}, "mean_difference": 0.05, "mean_absolute_difference_as_percent_of_the_mean_size": 14.9, "mean_absolute_difference_in_changes_between_members_as_percent_of_their_mean_size": 57.1}, "rev-vdW-DF2 against r²SCAN+rVV10": {"on_each_member's_sign": {"agree": 2, "disagree": 0}, "on_each_pair's_order": {"agree": 1, "disagree": 0}, "mean_difference": 0.145, "mean_absolute_difference_as_percent_of_the_mean_size": 43.3, "mean_absolute_difference_in_changes_between_members_as_percent_of_their_mean_size": 14.3}, "ωB97M-V against r²SCAN+rVV10": {"on_each_member's_sign": {"agree": 2, "disagree": 0}, "on_each_pair's_order": {"agree": 1, "disagree": 0}, "mean_difference": 0.04, "mean_absolute_difference_as_percent_of_the_mean_size": 11.9, "mean_absolute_difference_in_changes_between_members_as_percent_of_their_mean_size": 28.6}, "RPBE against r²SCAN+rVV10": {"on_each_member's_sign": {"agree": 2, "disagree": 0}, "on_each_pair's_order": {"agree": 0, "disagree": 1}, "mean_difference": 0.66, "mean_absolute_difference_as_percent_of_the_mean_size": 197.0, "mean_absolute_difference_in_changes_between_members_as_percent_of_their_mean_size": 342.9}}}, {"quantity": "the adsorption energy, in eV", "methods_and_checks": ["A model of a step in thermal atomic layer etching. Materials and reagents are varied systematically, so this pair needn't be a known or workable etch. A star marks what is bound to the surface. Each gas is the one written molecule, though some would condense or form dimers, as those of Al and Ga do strongly. Plane-wave PAW DFT on slabs in the DFT code, with no zero-point terms. A learned potential proposed the structures, r²SCAN+rVV10 converged them, and any other method is a single point on those. This sort missed our check against the temperatures at which chlorosilanes begin to exchange Cl for F on fluoride powders, which tests only an order. Over 14 cases, the path's highest point over the free reagent in r²SCAN+rVV10 put 16 of 22 like pairs (73%) in the measured order, where the mark was 75% and chance gives 50%. No other reagent or sort of surface was tested. Si(CH₃)₄, which doesn't react, lay above SiCl₄ on 5 of the 5 fluorides that have both values, where the mark was 5 of 6. No single step's measured barrier was found. RPBE has no dispersion term, so can put a state that dispersion binds, as it does a large adsorbed molecule, far too high. The methods' agreement is therefore also counted without it. A search with twice the effort and another seed led DFT to a highest saddle or a product over 0.1 eV lower in 8 of 28 repeated cases (by up to 1.19 eV), and to another sort of outcome in 3. On bare oxides alone, it found a lower one in 4 of 7. "], "members": [{"member": "CH₃", "note": "F* + Zn(CH₃)₂ → CH₃* + ZnF(CH₃). The gas is bound as an adduct, by its Zn to the surface's F.", "r²SCAN+rVV10": -1.07, "HSE06-D3(BJ)": -0.92, "rev-vdW-DF2": -0.67, "RPBE": 0.36, "ωB97M-V": -0.96}, {"member": "C₂H₅", "note": "F* + Zn(C₂H₅)₂ → C₂H₅* + ZnF(C₂H₅). The gas is bound as an adduct, by its Zn to the surface's F. Its own record lists a doubt.", "r²SCAN+rVV10": -1.37, "HSE06-D3(BJ)": -1.17, "rev-vdW-DF2": -0.92, "RPBE": 0.54, "ωB97M-V": -1.27}, {"member": "acac", "note": "No reliable value was found."}], "agreement": {"margin": 0.03, "all methods but RPBE": {"on_each_member's_sign": {"agree": 2, "disagree": 0}, "on_each_pair's_order": {"agree": 1, "disagree": 0}}, "all methods": {"on_each_member's_sign": {"agree": 0, "disagree": 2}, "on_each_pair's_order": {"agree": 0, "disagree": 1}}, "HSE06-D3(BJ) against r²SCAN+rVV10": {"on_each_member's_sign": {"agree": 2, "disagree": 0}, "on_each_pair's_order": {"agree": 1, "disagree": 0}, "mean_difference": 0.175, "mean_absolute_difference_as_percent_of_the_mean_size": 14.3, "mean_absolute_difference_in_changes_between_members_as_percent_of_their_mean_size": 16.7}, "rev-vdW-DF2 against r²SCAN+rVV10": {"on_each_member's_sign": {"agree": 2, "disagree": 0}, "on_each_pair's_order": {"agree": 1, "disagree": 0}, "mean_difference": 0.425, "mean_absolute_difference_as_percent_of_the_mean_size": 34.8, "mean_absolute_difference_in_changes_between_members_as_percent_of_their_mean_size": 16.7}, "ωB97M-V against r²SCAN+rVV10": {"on_each_member's_sign": {"agree": 2, "disagree": 0}, "on_each_pair's_order": {"agree": 1, "disagree": 0}, "mean_difference": 0.105, "mean_absolute_difference_as_percent_of_the_mean_size": 8.6, "mean_absolute_difference_in_changes_between_members_as_percent_of_their_mean_size": 3.3}, "RPBE against r²SCAN+rVV10": {"on_each_member's_sign": {"agree": 0, "disagree": 2}, "on_each_pair's_order": {"agree": 0, "disagree": 1}, "mean_difference": 1.67, "mean_absolute_difference_as_percent_of_the_mean_size": 136.9, "mean_absolute_difference_in_changes_between_members_as_percent_of_their_mean_size": 160.0}}}, {"quantity": "the reaction energy, in eV", "methods_and_checks": ["A model of a step in thermal atomic layer etching. Materials and reagents are varied systematically, so this pair needn't be a known or workable etch. A star marks what is bound to the surface. Each gas is the one written molecule, though some would condense or form dimers, as those of Al and Ga do strongly. Plane-wave PAW DFT on slabs in the DFT code, with no zero-point terms. A learned potential proposed the structures, r²SCAN+rVV10 converged them, and any other method is a single point on those. This sort missed our check against the temperatures at which chlorosilanes begin to exchange Cl for F on fluoride powders, which tests only an order. Over 14 cases, the path's highest point over the free reagent in r²SCAN+rVV10 put 16 of 22 like pairs (73%) in the measured order, where the mark was 75% and chance gives 50%. No other reagent or sort of surface was tested. Si(CH₃)₄, which doesn't react, lay above SiCl₄ on 5 of the 5 fluorides that have both values, where the mark was 5 of 6. No single step's measured barrier was found. RPBE has no dispersion term, so can put a state that dispersion binds, as it does a large adsorbed molecule, far too high. The methods' agreement is therefore also counted without it. A search with twice the effort and another seed led DFT to a highest saddle or a product over 0.1 eV lower in 8 of 28 repeated cases (by up to 1.19 eV), and to another sort of outcome in 3. On bare oxides alone, it found a lower one in 4 of 7. "], "members": [{"member": "CH₃", "note": "F* + Zn(CH₃)₂ → CH₃* + ZnF(CH₃).", "r²SCAN+rVV10": 0.69, "HSE06-D3(BJ)": 0.64, "rev-vdW-DF2": 0.59, "RPBE": 0.58, "ωB97M-V": 0.66}, {"member": "C₂H₅", "note": "F* + Zn(C₂H₅)₂ → C₂H₅* + ZnF(C₂H₅). Its own record lists a doubt.", "r²SCAN+rVV10": 0.63, "HSE06-D3(BJ)": 0.57, "rev-vdW-DF2": 0.53, "RPBE": 0.55, "ωB97M-V": 0.59}, {"member": "acac", "note": "F* + Zn(acac)₂ → acac* + ZnF(acac). acac is acetylacetonate. The surface after is in the lowest form that was found with the ligand on that atom, and not the path's own. r²SCAN+rVV10 chose that product, and in RPBE the path's own is lower. Its own record lists a doubt.", "r²SCAN+rVV10": -0.24, "rev-vdW-DF2": -0.22, "RPBE": 0.78, "HSE06-D3(BJ)": -0.13, "ωB97M-V": -0.35}], "agreement": {"margin": 0.03, "all methods but RPBE": {"on_each_member's_sign": {"agree": 3, "disagree": 0}, "on_each_pair's_order": {"agree": 3, "disagree": 0}}, "all methods": {"on_each_member's_sign": {"agree": 2, "disagree": 1}, "on_each_pair's_order": {"agree": 0, "disagree": 2, "too_close_to_tell": 1}}, "HSE06-D3(BJ) against r²SCAN+rVV10": {"on_each_member's_sign": {"agree": 3, "disagree": 0}, "on_each_pair's_order": {"agree": 3, "disagree": 0}, "mean_difference": 0.0, "mean_absolute_difference_as_percent_of_the_mean_size": 14.1, "mean_absolute_difference_in_changes_between_members_as_percent_of_their_mean_size": 18.3}, "rev-vdW-DF2 against r²SCAN+rVV10": {"on_each_member's_sign": {"agree": 3, "disagree": 0}, "on_each_pair's_order": {"agree": 3, "disagree": 0}, "mean_difference": -0.06, "mean_absolute_difference_as_percent_of_the_mean_size": 14.1, "mean_absolute_difference_in_changes_between_members_as_percent_of_their_mean_size": 12.9}, "ωB97M-V against r²SCAN+rVV10": {"on_each_member's_sign": {"agree": 3, "disagree": 0}, "on_each_pair's_order": {"agree": 3, "disagree": 0}, "mean_difference": -0.06, "mean_absolute_difference_as_percent_of_the_mean_size": 11.5, "mean_absolute_difference_in_changes_between_members_as_percent_of_their_mean_size": 8.6}, "RPBE against r²SCAN+rVV10": {"on_each_member's_sign": {"agree": 2, "disagree": 1}, "on_each_pair's_order": {"agree": 0, "disagree": 2, "too_close_to_tell": 1}, "mean_difference": 0.277, "mean_absolute_difference_as_percent_of_the_mean_size": 77.6, "mean_absolute_difference_in_changes_between_members_as_percent_of_their_mean_size": 121.5}}}]}